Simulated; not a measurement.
{"formula": "Ni2Pt9Ag", "space_group": "P4/mmm", "property": "altermagnetism and spin splitting", "method": {"name": "r²SCAN", "program": "dft", "known_error": "Its classing of a given order agreed with a second analysis for all 137 antiferromagnets in our tests, so it is as sure as the calculated order and structure."}, "notes": ["The values leave out spin–orbit coupling.", "The remaining notes are on the crystal's structure and ground state.", "r²SCAN can give a metal moments that are too large, or that the real one lacks, and can choose the wrong order."], "values": {"is_altermagnet": false, "largest_spin_moment_within_a_sphere_μB": 1.08}, "structure": {"cell": {"a": 3.891, "c": 11.676}, "sites": [["Ni", "2g", 0, 0, 0.3367], ["Pt", "1c", 0.5, 0.5, 0], ["Pt", "2e", 0, 0.5, 0.5], ["Pt", "2h", 0.5, 0.5, 0.3375], ["Pt", "4i", 0, 0.5, 0.1758], ["Ag", "1a", 0, 0, 0]], "relaxed_in": "r²SCAN", "starting_structure": "a calculated one from the Alexandria database"}, "ground_state": {"method": "r²SCAN", "program": "dft", "energy_above_hull_meV_per_atom": 33, "magnetic_order": "antiferromagnetic"}, "notes_on_the_results": {"notes": ["In the calculated order, spins are opposed in all of the Ni–Ni pairs at 3.81 Å and in all at 3.89 Å. The real crystal's pattern can be another.", "It isn't an altermagnet, since a translation takes one spin's atoms to the other's, which makes the two spins' bands the same at every k-point. None of the orders that were searched is one."]}}